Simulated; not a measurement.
{"formula": "CdRhF6", "space_group": "R-3", "property": "lattice thermal conductivity", "of": {"temperature_K": 600}, "method": {"name": "the phonons' Boltzmann equation with three-phonon, four-phonon and isotope scattering but none by spins, and wave-like tunnelling between branches, on forces from r²SCAN", "program": "The DFT code, phono3py 4.13 and FourPhonon 1.3, with our own scripts for the force constants", "known_error": "Our test against measurement left out runs that failed such a check."}, "notes": ["The crystal is taken as perfectly ordered, and any mixing of its elements on one kind of site, as in a solid solution, would usually lower the conductivity, and greatly if their masses differ widely.", "The forces are those of the ferromagnetic state that was calculated, at 0 K. Heat that the spins carry is left out, and so is their scattering of phonons. That scattering would lower the lattice's part, above all where the spins are disordered. In our test at 300 K, MnF₂, MnO and MnTe, and NiO and Fe₂O₃ with a U, came out at 0.7 to 1.4 times their measured conductivities, but Cr₂O₃ at 3.4 times.", "Wavevectors q are in the reciprocal axes of the conventional cell.", "The remaining notes are on the crystal's structure and ground state.", "r²SCAN can choose the wrong magnetic order, or give one to a crystal that really has none."], "caution": "Some of these results are doubtful; see the notes after them.", "structure": {"cell": {"a": 5.123, "c": 14.452}, "sites": [["Cd", "3a", 0, 0, 0], ["Rh", "3b", 0, 0, 0.5], ["F", "18f", 0.0091, 0.3073, 0.4222]], "relaxed_in": "r²SCAN", "starting_structure": "a calculated one from the Materials Project"}, "values": {"conductivity_W_per_m_K": null}, "ground_state": {"method": "r²SCAN", "program": "dft", "energy_above_hull_meV_per_atom": 0, "magnetic_order": "ferromagnetic", "kind_of_order_is_decided_in_this_method": false}, "notes_on_the_results": {"notes": ["The conductivity isn't settled, since the fitted force constants miss the cubic forces by 27.7%, where the limit is 25%. That is a failure of the fit, which in a magnet or a metal can come of the electrons changing their state as the atoms move.", "Its phonons' widths are on average 16.4% of their frequencies, counting none as over 100%, where we trust this perturbation theory only up to 8%. Without four-phonon scattering, whose calculated rates are unsure once they are so high, the mean width would be 10.9%. The solution itself came to 1.23 W/(m K), as a mean over directions. That and the figures below may be far off, and count as no values. In our tests, crystals that were too anharmonic mostly came out at 0.4 to 0.9 times their measured conductivities, but CuI at 4 times. The force constants were fitted to the forces in 170 randomly displaced supercells, with Born charges found by perturbation theory with PBEsol+U, on the crystal as relaxed in that, with a U of 3.5 eV on Rh.", "By direction, the solution came to 1.10 W/(m K) in the plane of a and b, and 1.48 along c.", "The heat capacity is 2.89 MJ/(m³ K). In displacements as large as classical thermal motion's, the cubic forces are 29% of the harmonic ones. The strongest bonds set that figure, which says little of a loosely held atom. Over all the modes, most of which carry little heat, the phonons' widths are on average 16.4% of their frequencies, and would be 10.9% without four-phonon scattering. Four-phonon collisions make 34% of the scattering of those that carry the heat.", "Half of the heat is carried by phonons below 31 cm⁻¹, and nine tenths below 193, in a spectrum that reaches 654 and whose widest gap runs from 486 to 543. Half is carried by free paths of over 7.0 nm, in modes that hold 0.55% of the heat capacity. Half is carried by phonons that are faster than 2.7 km/s, and half by those that live longer than 2.9 ps. These medians follow whichever modes still carry the heat, so more scattering can raise them.", "By frequency, in steps of 50 cm⁻¹ from zero, the shares of the heat are 75, 9, 6, 1, 1, 1, 1, 0 and 2%, with 4% above 450. By branch, counted from the lowest at each wavevector, the first 6 carry 29, 34, 18, 2, 2 and 3%, and the other 18 together 12%.", "These are the 8 modes with the largest shares of the heat on this mesh of 1,089 wavevectors, each with its number of equivalent wavevectors, its frequency, speed and lifetime, and their joint share: branch 2 at q = (1/11, 0, 0), ×6, 16 cm⁻¹, 3.9 km/s, 11 ps, 8.2%; branch 3 at q = (1/11, 0, 0), ×6, 23 cm⁻¹, 4.0 km/s, 8.4 ps, 6.8%; branch 1 at q = (1/11, 0, 0), ×6, 10 cm⁻¹, 3.2 km/s, 10 ps, 5.1%; branch 2 at q = (0, 1/11, 1/3), ×6, 19 cm⁻¹, 2.9 km/s, 8.4 ps, 3.5%; branch 3 at q = (0, 0, 1/3), ×2, 27 cm⁻¹, 3.4 km/s, 9.1 ps, 2.4%; branch 2 at q = (1/11, 1/11, 0), ×6, 31 cm⁻¹, 3.7 km/s, 3.5 ps, 2.0%; branch 1 at q = (2/11, 0, 0), ×6, 20 cm⁻¹, 3.0 km/s, 5.6 ps, 1.9%; branch 3 at q = (1/11, 0, 1/3), ×6, 36 cm⁻¹, 3.6 km/s, 2.9 ps, 1.8%. The modes nearest Γ also stand for the longer waves that the mesh misses, so their shares, and those of the lowest frequencies, depend on the mesh. The four-phonon rates are sampled at random, so the lifetime and share of a mode that is scattered mostly that way can be far off.", "It would be 33% higher without four-phonon scattering, the same with one isotope of each element, and the same by relaxation times. Tunnelling between modes gives 44% of it, or 0.54 W/(m K), which is left out of the shares of the heat above. Our own correction for the longest sound waves, which phono3py's mesh samples poorly, gives 8% of the conductivity. In grains of 100 nm, whose walls scatter every phonon, it is 1.14 W/(m K), or 93% as much. That includes 0.54 W/(m K) of tunnelling, which was calculated again with the walls' scattering added to the modes' widths. Of the heat in those grains, tunnelling aside, half is carried below 35 cm⁻¹ and nine tenths below 241, and the lowest three branches carry 79%. With tunnelling, the conductivity within such a grain is 1.03 W/(m K) along a, 1.03 along b and 1.37 along c. Tunnelling isn't calculated again for the mean values without four-phonon scattering and with one isotope of each element, but is held at 0.54 W/(m K).", "By the fitted force constants, the lowest optical mode at Γ is 118 cm⁻¹, with 100% of its kinetic energy on F; and the lowest mode of the waves that double the cell, at q = (0, 1/2, 1), is 40 cm⁻¹, moving the atoms mostly perpendicular to c, with 39% of its kinetic energy on Cd, 30% on F and 30% on Rh. Under 40 cm⁻¹ the fit can be off by tens of cm⁻¹, and can hide a weak instability. A mode can be low because its atoms are heavy, so these shares needn't show which atom is held most loosely.", "At 600 K its phonons are strongly damped. Heat then also shifts their frequencies, which is left out, and can change the value by a third or more.", "A separate calculation of its harmonic spectrum, by frozen waves, found no imaginary mode at its own wavevectors.", "The remaining notes are on the crystal's structure and ground state.", "The magnetic order is undecided, since the lowest states are too close to rank with confidence.", "The gap depends on the order: in r²SCAN and on the same k-points, another state, with opposed spins and no net moment, has a gap that is 0.07 eV wider.", "Without a U, the gap in r²SCAN of a compound with moments on an open d shell can be several times too narrow.", "The ground state leaves out spin–orbit coupling, which is strong on Rh, and can change or remove the moments, and with them the order and any gap."]}, "run_times": {"this_property": ["Drawing of randomly displaced supercells: 2 s on 4 vCPUs (AMD EPYC).", "r²SCAN single point, 174 runs (spin-polarised): from 29 s (24 atoms, 50 k-points) to 5.2 min (40 atoms, 84 k-points) on 16 vCPUs, summing to 4.0 h.", "PBEsol+U single point, 5 runs (8 atoms, spin-polarised): from 7 s (98 k-points) to 20 s (7×7×7 k-mesh) on 4 vCPUs (AMD EPYC), summing to 51 s.", "PBEsol+U search for the lowest filling of the orbitals, 2 runs (8 atoms, 25 k-points, spin-polarised, light settings): 3 to 15 s each on 4 vCPUs (AMD EPYC).", "PBEsol+U relaxation (8 atoms, 98 k-points, spin-polarised, 5 steps): 12 s on 4 vCPUs (AMD EPYC).", "PBEsol+U single point with band energies, 3 runs (8 atoms, 7×7×7 k-mesh, spin-polarised): from 13 s (bands at 15 k-points) to 21 s (bands at 91 k-points) on 4 vCPUs (AMD EPYC), summing to 51 s.", "PBEsol+U DFPT permittivity and Born charges with their ground state (8 atoms, 6×6×6 k-mesh, further k-points of its own for the field's response, spin-polarised): 32 s on 16 vCPUs (AMD EPYC).", "phono3py and FourPhonon, phonon Boltzmann transport with three-phonon scattering and randomly sampled four-phonon processes, after a fit of force constants to given forces (8 atoms, 1,089 three-phonon q-points): 3.3 min on 16 vCPUs (AMD EPYC).", "Together these used 65 vCPU-hours."]}}